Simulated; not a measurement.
{"formula": "C15H10CdO6", "space_group": "P2/c", "property": "point defect", "of": {"defect": "N on O's site", "site": ["O", "4g", 0.0735, 0.1624, 0.9694]}, "method": {"name": "HSE06 supercell at one k-point, with the atoms held where r²SCAN+rVV10 left them after a search in PBEsol, and corrected for its size", "program": "VASP 6.6.1, with our DFT code for the band gap and the permittivities, and pydefect 0.10.1 for the correction"}, "notes": ["Only the nearest neighbours are listed, so longer bonds may be left out.", "The remaining notes are on the crystal's structure and ground state.", "The gap in r²SCAN+rVV10 is typically 20 to 30% too narrow, by our tests."], "caution": "Some of these results are doubtful; see the notes after them.", "values": {"host_band_gap_eV": 3.31, "stable_charges": [0, -1], "transition_levels": [{"charges": "0/-1", "above_valence_band_eV": 1.78, "below_conduction_band_eV": 1.53}]}, "structure": {"cell": {"a": 14.846, "b": 6.316, "c": 6.712, "beta": 102.76}, "sites": [["Cd", "2e", 0, 0.1551, 0.25], ["H", "4g", 0.0382, 0.3981, 0.8491], ["H", "4g", 0.1816, 0.4571, 0.1354], ["H", "4g", 0.3149, 0.1041, 0.4844], ["H", "4g", 0.3344, 0.3708, 0.7495], ["H", "4g", 0.4662, 0.0673, 0.0954], ["C", "2f", 0.5, 0.475, 0.25], ["C", "4g", 0.1487, 0.0574, 0.9842], ["C", "4g", 0.239, 0.1649, 0.0539], ["C", "4g", 0.2442, 0.3725, 0.1276], ["C", "4g", 0.3196, 0.0559, 0.0435], ["C", "4g", 0.3294, 0.4683, 0.1925], ["C", "4g", 0.4047, 0.1526, 0.1081], ["C", "4g", 0.4108, 0.3589, 0.1856], ["O", "2e", 0, 0.5066, 0.25], ["O", "2f", 0.5, 0.6692, 0.25], ["O", "4g", 0.0735, 0.1624, 0.9694], ["O", "4g", 0.147, 0.1349, 0.435]], "relaxed_in": "r²SCAN+rVV10", "starting_structure": "a measured one from the Crystallography Open Database"}, "ground_state": {"method": "r²SCAN+rVV10", "program": "our DFT code", "energy_above_hull_meV_per_atom": 177, "magnetic_order": "none"}, "notes_on_the_results": {"notes": ["Charges from +1 to −1 were calculated, in a supercell of 128 atoms whose images lie 9.2 Å apart. There, at one mean-value k-point, away from Γ, VASP relaxed eleven defect structures with PBEsol, and then, with r²SCAN+rVV10, the best at each charge that the defect held. A relaxation stops, often at its first step in the second functional, once it is predicted to gain under 4 meV more in the first or 8 meV in the second, and that gain is counted. One that runs out of steps may have up to 50 meV left. The size correction (after Kumagai and Oba) uses a static permittivity of 4.4 to 6.8 by axis. Of two sites it is on the one that is lowest at a charge of −1, by 0.41 eV in PBEsol. Its other charges were started only there, and on another site its levels may differ. Of the four sites that O has, only three were calculated.", "VASP then ran HSE06 on two of the defect's structures and on the perfect cell, with the atoms held. Those are the states that were stable in r²SCAN or might become so, and the hybrid hasn't tested any other charge. The valence-band top is the perfect cell's highest level, moved by r²SCAN's step from its k-point to the true top, and the gap of 3.3 eV is HSE06's by our DFT code.", "As the Fermi level rises through the gap, the defect's charge goes from 0 to −1. (0/−1) lies 1.78 eV above the valence-band top and 1.53 eV below the conduction-band bottom. No positive state was found to be stable in the gap.", "Counting from the valence-band top, the study from r²SCAN+rVV10's energies, in the same gap, has (0/−1) at 1.74 eV.", "At a charge of −1, it has 1 H at 1.07 Å and 1 C at 1.34 Å, where O had 1 C at 1.28 Å, and lies 0.3 Å off the site, and one H atom has moved 0.9 Å towards the defect's site. At a charge of 0, with one unpaired electron and 73% of the atoms' spin on one N, it has 1 C at 1.31 Å, where O had 1 C at 1.28 Å.", "It didn't settle on every site, so a lower one may have been missed.", "HSE06 often makes so wide a gap too narrow, by a few tenths of an eV or, in the widest, by over 2 eV, so levels may lie further from one edge or both than is given, and one just inside the true gap may be missed.", "The remaining notes are on the crystal's structure and ground state.", "Its volume ends 7% smaller and its cell's c ends 6% shorter than in the measured structure from which it began. The calculation leaves out thermal and zero-point expansion."], "on_the_method": {"known_error": "Only two deep acceptors' levels were checked, which were 0.06 and 0.13 eV deeper than measured."}}, "run_times": {"this_property": ["Our DFT code, r²SCAN single point, 2 runs (64 atoms): 11 s (18 k-points) and 22 s (72 k-points) on 16 vCPUs (AMD EPYC).", "Our DFT code, r²SCAN single point with band energies, 3 runs (64 atoms): from 14 s (18 k-points, bands at 22 k-points) to 28 s (18 k-points, bands at 56 k-points) on 16 vCPUs, summing to 63 s.", "Our DFT code, HSE06 single point with band energies (64 atoms, 18 k-points, bands at 2 k-points): 3.5 min on 32 vCPUs (Intel Xeon).", "Our DFT code, r²SCAN DFPT Γ-point phonons, permittivity and Born charges with their ground state (64 atoms, 32 k-points, further k-points of its own for the field's response): 5.3 min on 16 vCPUs (Intel Xeon).", "pydefect, finite-size charge corrections, 10 runs: 2 to 5 s each on 4 vCPUs, summing to 29 s.", "Its runs, timed or not, include those on the perfect crystal, and the semilocal search for the defect's structures."]}}